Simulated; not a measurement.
{"formula": "Sr2HoRuO6", "space_group": "P2_1/c", "property": "Bader charges", "method": {"name": "r²SCAN, with Bader's analysis of the density", "program": "our DFT code", "known_error": "In our tests on ten compounds of lanthanides with 4f in the core, our DFT code's charge on the lanthanide was 0.03 to 0.08 e higher than VASP's, and no other element's differed by more."}, "notes": ["A Bader charge is not an oxidation state: in a salt it's usually smaller, and in an alloy it also counts how the atoms share the space.", "Our own script averages the atoms' charges, and gives any maximum of the density on a bond between two like atoms of a non-metal or metalloid to those atoms.", "The remaining notes are on the crystal's structure and ground state.", "Ho is calculated as trivalent, with its 4f electrons held in the core, so their moment and levels are left out. Its PAW file is pslibrary's, regenerated with an added f projector that was set by agreement with VASP.", "r²SCAN can choose the wrong magnetic order, or give one to a crystal that really has none."], "caution": "The crystal's structure or ground state is in some doubt; see the notes after the results.", "structure": {"cell": {"a": 5.757, "b": 5.79, "c": 9.953, "beta": 125.02}, "sites": [["Sr", "4e", 0.2579, 0.0323, 0.7508], ["Ho", "2a", 0, 0, 0], ["Ru", "2d", 0.5, 0, 0.5], ["O", "4e", 0.1955, 0.0161, 0.2659], ["O", "4e", 0.2687, 0.7015, 0.0366], ["O", "4e", 0.3392, 0.2303, 0.038]], "relaxed_in": "r²SCAN", "starting_structure": "a measured one from the Crystallography Open Database"}, "values": {"mean_charges_e": {"Sr": 1.62, "Ho": 2.14, "Ru": 2.15, "O": -1.26}, "mean_basin_volumes_Å3": {"Sr": 16.4, "Ho": 12.4, "Ru": 9.7, "O": 13.5}}, "ground_state": {"method": "r²SCAN", "program": "our DFT code", "energy_above_hull_meV_per_atom": 0, "magnetic_order_without_4f_moments": "antiferromagnetic"}, "notes_on_the_results": {"notes": ["The remaining notes are on the crystal's structure and ground state.", "Without a U, the gap in r²SCAN of a compound with moments on an open d shell can be several times too narrow.", "The ground state leaves out spin–orbit coupling, which is strong on Ru, and can change or remove the moments, and with them the order and any gap."]}, "run_times": {"this_property": ["Our DFT code, r²SCAN single point with Bader charges (20 atoms, 150 k-points, spin-polarised): 44 s on 16 vCPUs (AMD EPYC)."]}}